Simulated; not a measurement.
{"formula": "Cs3Bi7Se12", "space_group": "Cm", "property": "Bader charges", "method": {"name": "r²SCAN+rVV10, with Bader's analysis of the density", "program": "our DFT code", "known_error": "In our tests on over 100 crystals, our DFT code's and VASP's mean charges of an element differed by 0.01 e in the median, and by about 0.3 e at most, in perchlorates, where our DFT code's match a calculation with all the electrons."}, "notes": ["Sites are numbered by element in the order of the structure's list, and are given only where an element's atoms differ by 0.05 e or more.", "A Bader charge is not an oxidation state: in a salt it's usually smaller, and in an alloy it also counts how the atoms share the space.", "Our own script averages the atoms' charges, and gives any maximum of the density on a bond between two like atoms of a non-metal or metalloid to those atoms.", "The values leave out spin–orbit coupling.", "The remaining notes are on the crystal's structure and ground state.", "The ground state's band edges weren't searched for again with spin–orbit coupling, so its gap with that may be too wide. The ground state's two gaps alone don't show whether spin–orbit coupling has inverted the bands.", "Without spin–orbit coupling, the gap in r²SCAN+rVV10 of a compound of Pb, Bi or Po can be far wider than the real one, as it is in PbTe and Bi₂Te₃.", "With spin–orbit coupling a gap in r²SCAN+rVV10 is usually too narrow, unless the bands are inverted, so it needn't be nearer the real one than the gap without."], "structure": {"cell": {"a": 27.339, "b": 4.199, "c": 13.262, "beta": 107.61}, "sites": [["Cs", "2a", 0, 0, 0], ["Cs", "2a", 0.2717, 0, 0.7462], ["Cs", "2a", 0.6141, 0, 0.3116], ["Bi", "2a", 0.1384, 0, 0.8854], ["Bi", "2a", 0.3207, 0, 0.4031], ["Bi", "2a", 0.3607, 0, 0.0935], ["Bi", "2a", 0.5544, 0, 0.6238], ["Bi", "2a", 0.7269, 0, 0.1418], ["Bi", "2a", 0.9163, 0, 0.6621], ["Bi", "2a", 0.9613, 0, 0.3578], ["Se", "2a", 0.0325, 0, 0.7569], ["Se", "2a", 0.0661, 0, 0.4746], ["Se", "2a", 0.2163, 0, 0.2927], ["Se", "2a", 0.2468, 0, 1.0058], ["Se", "2a", 0.4087, 0, 0.7932], ["Se", "2a", 0.44, 0, 0.4991], ["Se", "2a", 0.4715, 0, 0.2104], ["Se", "2a", 0.6194, 0, 0.0297], ["Se", "2a", 0.659, 0, 0.7477], ["Se", "2a", 0.8093, 0, 0.5466], ["Se", "2a", 0.8415, 0, 0.2596], ["Se", "2a", 0.8654, 0, 0.9599]], "relaxed_in": "r²SCAN+rVV10", "starting_structure": "a measured one from the Crystallography Open Database"}, "values": {"mean_charges_e": {"Cs": 0.8, "Bi": 1.14, "Se": -0.86}, "charges_of_unlike_sites_e": {"Bi1": 1.17, "Bi2": 1.15, "Bi3": 1.1, "Bi4": 1.18, "Bi5": 1.16, "Bi6": 1.08, "Bi7": 1.15, "Se1": -0.85, "Se2": -0.89, "Se3": -0.89, "Se4": -0.84, "Se5": -0.79, "Se6": -0.89, "Se7": -0.91, "Se8": -0.92, "Se9": -0.87, "Se10": -0.84, "Se11": -0.89, "Se12": -0.79}, "mean_basin_volumes_Å3": {"Cs": 38.7, "Bi": 24.1, "Se": 35.3}}, "ground_state": {"method": "r²SCAN+rVV10", "program": "our DFT code", "energy_above_hull_meV_per_atom": 3, "magnetic_order": "none"}, "notes_on_the_results": {"notes": ["The basins leave out 2% of the cell, where the density is under 0.001 electrons per bohr³."]}, "run_times": {"this_property": ["Our DFT code, r²SCAN+rVV10 single point with Bader charges (22 atoms, 60 k-points): 57 s on 16 vCPUs (AMD EPYC)."]}}